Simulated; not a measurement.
{"formula": "KLiPtCl6", "space_group": "P312", "property": "spin–orbit splittings at the band edges", "method": {"name": "r²SCAN with spin–orbit coupling", "program": "dft", "known_error": "In our tests on 11 semiconductors with no atom heavier than tellurium, r²SCAN's split-off energies were typically 5% under the measured ones (in Carrier and Wei, arXiv:cond-mat/0403409), while its gaps are usually too narrow, and its spin splittings have had only one test against measurement (Sakano et al., arXiv:1205.3005)."}, "notes": ["The bands, and so the gap, were made self-consistent with spin–orbit coupling, with no atom moved.", "Coordinates of k are in the reciprocal axes of the conventional cell.", "The remaining notes are on the crystal's structure and ground state.", "In our tests on compounds of Rh, Ir, Pd, Pt or Au with oxygen or a halogen, the gap in r²SCAN+rVV10 was typically 30 to 50% narrower than HSE06's, which may itself be too wide.", "With spin–orbit coupling a gap in r²SCAN+rVV10 is usually too narrow, so it needn't be nearer the real one than the gap without."], "structure": {"cell": {"a": 6.288, "c": 6.82}, "sites": [["K", "1a", 0, 0, 0], ["Li", "1d", "1/3", "2/3", 0.5], ["Pt", "1f", "2/3", "1/3", 0.5], ["Cl", "6l", 0.3736, 0.0224, 0.6976]], "relaxed_in": "r²SCAN+rVV10", "starting_structure": "a calculated one from the Alexandria database"}, "values": {"r²SCAN_gap_without_the_coupling_eV": 2.36, "r²SCAN_gap_with_the_coupling_eV": 2.22, "valence_top_at": "near k = (0.67, −0.33, 0.04)", "conduction_bottom_at": "near k = (0.67, −0.33, 0.29)", "valence_spin_splitting_meV": 170, "conduction_spin_splitting_meV": 26}, "ground_state": {"method": "r²SCAN+rVV10", "program": "dft", "energy_above_hull_meV_per_atom": 60, "magnetic_order": "none"}, "notes_on_the_results": {"notes": ["Without the coupling, neither edge is a threefold level that lies clear of the other bands, so no split-off energy is given.", "Spins at the valence edge: the band's two branches lie 171 meV apart, with their spins along [0 0 1]. The edge is a valley away from the k-points at which time reversal makes them meet, so it has no linear coefficient. Of such points the band comes nearest to the edge at M, 83 meV lower, near which its branches part by 2αk, with α of 0.34 eV Å along [0 1 0], 0.05 along [2 1 0], and next to nothing at right angles to both.", "Spins at the conduction edge: the band's two branches lie 26 meV apart, with their spins along [0 0 1]. The edge is a valley away from the k-points at which time reversal makes them meet, so it has no linear coefficient. Of such points the band comes nearest to the edge at L, 47 meV higher, near which its branches part by 2αk, with α of 0.10 eV Å along [0 1 0] and next to nothing across it."]}, "run_times": {"this_property": ["r²SCAN single point, 2 runs (9 atoms): 9 s (4×4×4 k-mesh) and 21 s (192 k-points) on 4 vCPUs (Intel Xeon).", "r²SCAN single point with band energies, 3 runs (9 atoms, 4×4×4 k-mesh): from 10 s (bands at 12 k-points) to 29 s (bands at 73 k-points) on 4 vCPUs (Intel Xeon), summing to 57 s.", "r²SCAN+SOC single point with band energies (9 atoms, 4×4×4 k-mesh, with a search for the band edges over many further k-points): 30 s on 16 vCPUs (Intel Xeon).", "Together these used 14 vCPU-minutes."]}}